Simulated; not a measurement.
{"material": "amorphous Hf₀.₉Al₀.₁O₁.₁₉N₀.₅₁ on 4H-SiC", "family": "amorphous insulators on GaN and silicon carbide", "design": {"channel": "4H-SiC", "host": "Hf", "guest": "Al", "share": 0.1, "nitrogen": 0.3}, "what": "one cell of amorphous Hf₀.₉Al₀.₁O₁.₁₉N₀.₅₁", "formula": "Al4Hf35N20O46", "method": "Quenched from the melt with the learned potential PET-MAD, which also gave the vibrations, and relaxed with its cell in r²SCAN (our DFT code). The gap with vibrations is from one snapshot, so its difference from the gap at rest is noisy. A gap is at Γ. It passes over one filled level for every 20 anions, and up to as many empty ones that are spread over fewer than ten atoms. The optical permittivity is from r²SCAN in VASP.", "check_against_measurements": {"summary": "Barriers for holes were compared with 18 photoemission values from three groups, mostly of simple oxides on GaN. A change of insulator within one group's values was 0.63 eV off, against 1.03 eV for predicting no change, but among the metal oxides alone it was hardly better than predicting no change. Barriers for electrons failed the same check (1.6 eV off, no better than no change), and oxynitrides, the interface's own dipole and the other properties are unchecked.", "properties": {"barrier for holes": {"bar": "missed, with an error in a change of 0.63 eV, where 0.5 was allowed and predicting no change gives 1.03", "least_change_taken_as_resolved": "0.65 eV"}}, "failed": {"barrier for electrons": "an error in a change of 1.63 eV, against a bar of 0.50 and 1.60 for predicting no change"}}, "known_limit": "Against 12 measured cases on GaN and SiC, ten of this method's conduction edges were within about 0.8 eV, as often high as low. MgO's was about 3 eV too low, and that of an oxide of Al and Ti 1.5 eV too high. So a change in the barrier for electrons between insulators was no better than predicting none.", "caveats": ["By our own rule, a cell is partly crystallised if its cations' strongest Bragg peak is over half a perfect crystal's. Glassy ones have 0.15 to 0.4 of it, and some lie between.", "The hybrid's gaps of these glasses can miss those of real films by about 2 eV either way. Silica's is 9.9 eV against a measured 8.9 (Afanas'ev and Stesmans, 2000), and MgO's barriers on GaN are 2.3 eV for holes and 0.1 for electrons, against a measured 1.2 and 2.8 (Supardan and colleagues, 2019)."], "quench_ps": 13.8, "partly_crystallised": false, "density_g_cm3": 9.075, "optical_permittivity_zz": 5.043, "gap_ev": {"r2scan": 3.381, "hse06": 4.242, "dielectric_dependent_pbe0": 4.572, "dielectric_dependent_pbe0_with_vibrations": 4.315}, "cations": {"Al": {"anions_around": 4.0, "median_bond_angstrom": 1.771}, "Hf": {"anions_around": 6.114, "median_bond_angstrom": 2.134}}, "largest_force_left_ev_angstrom": 0.018, "structure_from_learned_potential": {"lattice_angstrom": [[11.072, 0.0, 0.0], [0.0, 11.072, 0.0], [0.0, 0.0, 11.072]], "sites_fractional": [["Hf", 0.0808, 0.9396, 0.9208], ["N", 0.1809, 0.1684, 0.502], ["Hf", 0.1223, 0.7844, 0.4598], ["Hf", 0.5752, 0.6419, 0.7792], ["Al", 0.8299, 0.9787, 0.9422], ["Hf", 0.1162, 0.273, 0.8361], ["O", 0.8841, 0.5726, 0.0009], ["Hf", 0.2612, 0.5401, 0.4346], ["Hf", 0.8301, 0.7207, 0.8905], ["O", 0.068, 0.4576, 0.8606], ["Hf", 0.5158, 0.7294, 0.2544], ["O", 0.9018, 0.342, 0.4191], ["N", 0.2077, 0.6567, 0.5791], ["O", 0.6611, 0.8356, 0.2545], ["O", 0.771, 0.1206, 0.9009], ["O", 0.3885, 0.0292, 0.9618], ["O", 0.5107, 0.9942, 0.5213], ["Hf", 0.3281, 0.2857, 0.5878], ["N", 0.0195, 0.1839, 0.6937], ["N", 0.6451, 0.519, 0.6454], ["O", 0.4112, 0.5437, 0.3192], ["Hf", 0.9587, 0.5119, 0.331], ["N", 0.1394, 0.1137, 0.9533], ["Al", 0.3327, 0.4737, 0.879], ["Hf", 0.2884, 0.8992, 0.2104], ["O", 0.6425, 0.364, 0.4415], ["Hf", 0.4596, 0.443, 0.1705], ["O", 0.1447, 0.6175, 0.0734], ["O", 0.7117, 0.7741, 0.7402], ["N", 0.501, 0.2367, 0.6589], ["O", 0.2639, 0.8997, 0.5617], ["N", 0.8133, 0.1777, 0.157], ["Hf", 0.6234, 0.9045, 0.6405], ["N", 0.0232, 0.9448, 0.5279], ["Hf", 0.0217, 0.4678, 0.0395], ["N", 0.6823, 0.1318, 0.3583], ["Hf", 0.5562, 0.5194, 0.4832], ["Hf", 0.2361, 0.2137, 0.3183], ["Hf", 0.7187, 0.4997, 0.0602], ["O", 0.2755, 0.1542, 0.7305], ["O", 0.9839, 0.2968, 0.9819], ["O", 0.6065, 0.0398, 0.0883], ["Hf", 0.3013, 0.6972, 0.9952], ["Hf", 0.0012, 0.1637, 0.1098], ["O", 0.5525, 0.9728, 0.7968], ["Hf", 0.8969, 0.8448, 0.6337], ["O", 0.0487, 0.1211, 0.2933], ["N", 0.7598, 0.2894, 0.6769], ["Hf", 0.7317, 0.0191, 0.2334], ["O", 0.1228, 0.6264, 0.347], ["O", 0.907, 0.6742, 0.244], ["O", 0.9707, 0.7884, 0.9958], ["O", 0.3081, 0.0731, 0.2106], ["Hf", 0.6055, 0.3525, 0.7738], ["Hf", 0.5555, 0.1796, 0.4815], ["O", 0.715, 0.3682, 0.9294], ["N", 0.3715, 0.8108, 0.3506], ["N", 0.1808, 0.3826, 0.6685], ["O", 0.0586, 0.4371, 0.2082], ["O", 0.363, 0.2983, 0.1806], ["Hf", 0.8437, 0.1386, 0.7347], ["O", 0.4708, 0.4831, 0.8035], ["O", 0.9513, 0.6921, 0.7433], ["N", 0.6186, 0.3484, 0.1556], ["Hf", 0.0571, 0.3055, 0.5502], ["Hf", 0.0958, 0.557, 0.7119], ["N", 0.4265, 0.8048, 0.1031], ["O", 0.4369, 0.7605, 0.8601], ["O", 0.9444, 0.0005, 0.0519], ["O", 0.5908, 0.5877, 0.1628], ["O", 0.175, 0.3852, 0.4112], ["Hf", 0.3004, 0.7629, 0.7123], ["N", 0.2489, 0.6192, 0.8278], ["Hf", 0.0454, 0.748, 0.1543], ["Al", 0.0064, 0.9839, 0.3581], ["O", 0.8342, 0.4478, 0.2003], ["Hf", 0.6593, 0.2159, 0.0257], ["N", 0.6734, 0.6188, 0.9195], ["Hf", 0.1469, 0.0437, 0.6297], ["O", 0.7622, 0.0183, 0.6346], ["N", 0.3982, 0.2311, 0.4208], ["O", 0.9687, 0.4741, 0.5989], ["Hf", 0.7517, 0.2965, 0.2855], ["O", 0.7467, 0.8301, 0.5236], ["O", 0.3943, 0.4676, 0.5452], ["Hf", 0.4438, 0.1206, 0.799], ["O", 0.4676, 0.7804, 0.6189], ["O", 0.1931, 0.893, 0.7813], ["O", 0.7928, 0.5588, 0.4215], ["N", 0.5118, 0.2394, 0.9124], ["Hf", 0.5293, 0.9081, 0.9808], ["O", 0.2721, 0.3314, 0.9229], ["N", 0.9262, 0.9438, 0.8057], ["Al", 0.4061, 0.8766, 0.4932], ["O", 0.1926, 0.8451, 0.0508], ["O", 0.9518, 0.7281, 0.4893], ["Hf", 0.2992, 0.182, 0.0434], ["O", 0.1611, 0.244, 0.1472], ["O", 0.5985, 0.6793, 0.4134], ["N", 0.1158, 0.8688, 0.2878], ["Hf", 0.7829, 0.7417, 0.3738], ["O", 0.3777, 0.531, 0.0284], ["O", 0.7236, 0.8647, 0.9694], ["Hf", 0.795, 0.4295, 0.5649], ["O", 0.8673, 0.922, 0.3119]]}, "structure_after_r2scan": {"lattice_angstrom": [[11.018, -0.08, -0.025], [-0.08, 11.152, 0.041], [-0.025, 0.041, 10.977]], "sites_fractional": [["Hf", 0.0765, 0.9407, 0.9192], ["N", 0.1795, 0.169, 0.5006], ["Hf", 0.134, 0.7853, 0.4545], ["Hf", 0.5711, 0.6432, 0.774], ["Al", 0.8212, 0.979, 0.934], ["Hf", 0.1073, 0.2768, 0.8414], ["O", 0.8849, 0.5807, 0.0053], ["Hf", 0.2681, 0.5429, 0.4369], ["Hf", 0.8252, 0.7197, 0.8881], ["O", 0.0606, 0.4593, 0.8678], ["Hf", 0.5119, 0.725, 0.2574], ["O", 0.9018, 0.341, 0.42], ["N", 0.2115, 0.6576, 0.5821], ["O", 0.6563, 0.8364, 0.2564], ["O", 0.7652, 0.1217, 0.8943], ["O", 0.3874, 0.0269, 0.9623], ["O", 0.5116, 0.9853, 0.5112], ["Hf", 0.3342, 0.2872, 0.5862], ["N", 0.0182, 0.1795, 0.6909], ["N", 0.6463, 0.5183, 0.6456], ["O", 0.4183, 0.5429, 0.3194], ["Hf", 0.9609, 0.522, 0.3443], ["N", 0.1379, 0.1135, 0.9534], ["Al", 0.3298, 0.4726, 0.8792], ["Hf", 0.2864, 0.8973, 0.2068], ["O", 0.6529, 0.3584, 0.4501], ["Hf", 0.4617, 0.4412, 0.1706], ["O", 0.1398, 0.6182, 0.0753], ["O", 0.7099, 0.77, 0.734], ["N", 0.5079, 0.2423, 0.6642], ["O", 0.2666, 0.9008, 0.5618], ["N", 0.8148, 0.1769, 0.1568], ["Hf", 0.6258, 0.9088, 0.6385], ["N", 0.0285, 0.9371, 0.5249], ["Hf", 0.0122, 0.4637, 0.0556], ["N", 0.6817, 0.1341, 0.3532], ["Hf", 0.5655, 0.5161, 0.4788], ["Hf", 0.2415, 0.2117, 0.3195], ["Hf", 0.7202, 0.5019, 0.0618], ["O", 0.2837, 0.1471, 0.7246], ["O", 0.9817, 0.2957, 0.989], ["O", 0.6067, 0.0389, 0.0871], ["Hf", 0.2976, 0.6925, 0.9977], ["Hf", 0.0028, 0.1592, 0.1112], ["O", 0.5519, 0.9712, 0.7965], ["Hf", 0.9093, 0.8277, 0.6322], ["O", 0.0496, 0.1164, 0.2931], ["N", 0.7754, 0.3079, 0.6951], ["Hf", 0.7308, 0.0194, 0.2315], ["O", 0.1276, 0.626, 0.3504], ["O", 0.9021, 0.6753, 0.2461], ["O", 0.9665, 0.7938, 0.9908], ["O", 0.307, 0.0696, 0.212], ["Hf", 0.6076, 0.3613, 0.7777], ["Hf", 0.5667, 0.1695, 0.4903], ["O", 0.7169, 0.3685, 0.935], ["N", 0.358, 0.7995, 0.3527], ["N", 0.1759, 0.3798, 0.6749], ["O", 0.0655, 0.4449, 0.2245], ["O", 0.37, 0.2939, 0.1826], ["Hf", 0.8345, 0.1422, 0.7257], ["O", 0.4682, 0.484, 0.8034], ["O", 0.9492, 0.6801, 0.7434], ["N", 0.623, 0.3516, 0.1599], ["Hf", 0.0588, 0.3028, 0.5482], ["Hf", 0.0977, 0.5504, 0.7139], ["N", 0.4234, 0.8012, 0.1056], ["O", 0.4341, 0.7605, 0.8637], ["O", 0.9376, 0.0027, 0.043], ["O", 0.5929, 0.5895, 0.1644], ["O", 0.1953, 0.3819, 0.4188], ["Hf", 0.2981, 0.7651, 0.7151], ["N", 0.2487, 0.6172, 0.8277], ["Hf", 0.0384, 0.7468, 0.1491], ["Al", 0.0071, 0.9784, 0.3562], ["O", 0.8488, 0.4445, 0.1909], ["Hf", 0.6592, 0.2177, 0.0283], ["N", 0.6715, 0.6138, 0.9149], ["Hf", 0.1466, 0.0448, 0.6292], ["O", 0.711, 0.0672, 0.6184], ["N", 0.4049, 0.2233, 0.4279], ["O", 0.9822, 0.4861, 0.5687], ["Hf", 0.7578, 0.2959, 0.2877], ["O", 0.7616, 0.8497, 0.5259], ["O", 0.4016, 0.4683, 0.5464], ["Hf", 0.4487, 0.1216, 0.7991], ["O", 0.4675, 0.7818, 0.6236], ["O", 0.1809, 0.8905, 0.777], ["O", 0.7814, 0.5589, 0.4173], ["N", 0.5053, 0.2409, 0.9215], ["Hf", 0.526, 0.9062, 0.9804], ["O", 0.269, 0.33, 0.9206], ["N", 0.9111, 0.941, 0.7935], ["Al", 0.4061, 0.8684, 0.4927], ["O", 0.1898, 0.8447, 0.0453], ["O", 0.9547, 0.7212, 0.4804], ["Hf", 0.3029, 0.1825, 0.0415], ["O", 0.1642, 0.2463, 0.1473], ["O", 0.5971, 0.687, 0.4229], ["N", 0.1127, 0.867, 0.2801], ["Hf", 0.7813, 0.7477, 0.3752], ["O", 0.3746, 0.5278, 0.0304], ["O", 0.718, 0.8627, 0.9666], ["Hf", 0.8008, 0.4338, 0.5677], ["O", 0.8662, 0.9203, 0.3084]]}, "run_times": ["r²SCAN and HSE06 on the channel's crystal in our DFT code (8 atoms): 8 s on 16 vCPUs (Intel Xeon).", "melt, quench and vibrations of the glass with PET-MAD, 6 runs (105 atoms): 884 to 3,028 s each on 4 vCPUs (AMD EPYC, Intel Xeon).", "r²SCAN relaxation of the glass in our DFT code, 6 runs (105 atoms): 165 to 512 s each on 16 vCPUs (AMD EPYC, Intel Xeon).", "levels of the glass in our DFT code, once with HSE06 and twice with dielectric-dependent PBE0, 6 runs (105 atoms): 536 to 952 s each on 16 vCPUs (AMD EPYC, Intel Xeon).", "melt and quench of the insulator on the channel with PET-MAD, 10 runs (278 atoms): 1,070 to 1,965 s each on 16 vCPUs (AMD EPYC, Intel Xeon).", "r²SCAN relaxation of the stack in our DFT code, 10 runs (374 atoms): 221 to 804 s each on 16 vCPUs (AMD EPYC, Intel Xeon)."]}